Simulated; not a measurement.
{"formula": "NiPtAu2Sn6", "space_group": "P2_1/c", "property": "Bader charges", "method": {"name": "r²SCAN, with Bader's analysis of the density", "program": "our DFT code", "known_error": "In our tests on over 100 crystals, our DFT code's and VASP's mean charges of an element differed by 0.01 e in the median, and by about 0.3 e at most, in perchlorates, where our DFT code's match a calculation with all the electrons."}, "notes": ["A Bader charge is not an oxidation state: in a salt it's usually smaller, and in an alloy it also counts how the atoms share the space.", "Our own script averages the atoms' charges, and gives any maximum of the density on a bond between two like atoms of a non-metal or metalloid to those atoms.", "Electrons between the atoms, as in an electride, count as an atom's unless the density has a maximum there.", "The values leave out spin–orbit coupling.", "The remaining notes are on the crystal's structure and ground state.", "r²SCAN puts grey tin, the reference for Sn, about 0.1 eV per atom too far below white tin, the metal (against the real difference in Mehl et al., arXiv:2010.07168). So a metal's formation energy can be about 0.1 eV too high for each Sn atom, as our fit to measured intermetallics also finds, with a wide scatter. That changes its energy above the hull only where elemental Sn is a competing phase."], "values": {"mean_charges_e": {"Ni": -0.48, "Pt": -1.12, "Au": -0.85, "Sn": 0.55}, "mean_basin_volumes_Å3": {"Ni": 15.0, "Pt": 24.2, "Au": 24.8, "Sn": 22.3}}, "structure": {"cell": {"a": 7.12, "b": 6.542, "c": 11.758, "beta": 125.7}, "sites": [["Ni", "2a", 0, 0, 0], ["Pt", "2d", 0.5, 0, 0.5], ["Au", "4e", 0.2197, 0.1398, 0.7371], ["Sn", "4e", 0.1002, 0.1826, 0.4198], ["Sn", "4e", 0.225, 0.6693, 0.4123], ["Sn", "4e", 0.3924, 0.5244, 0.7396]], "relaxed_in": "r²SCAN", "starting_structure": "a calculated one from the Alexandria database"}, "ground_state": {"method": "r²SCAN", "program": "our DFT code", "energy_above_hull_meV_per_atom": 69, "magnetic_order": "none"}, "run_times": {"this_property": ["Our DFT code, r²SCAN single point with Bader charges (20 atoms, 200 k-points): 80 s on 16 vCPUs (Intel Xeon)."]}}